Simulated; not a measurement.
{"formula": "AgInSeS", "space_group": "I2_12_12_1", "property": "surface energy and band edges", "of": {"face": "(1 0 1)", "terminations": ["Se, with In at 0.69 Å beneath it as cut", "Ag, with S at 0.76 Å beneath it as cut"]}, "method": {"name": "r²SCAN+rVV10 on a slab, with HSE06 for the band edges that are marked so", "program": "dft", "known_error": "In our tests on ten faces, ionisation energies were on average 0.4 eV off in HSE06 and 0.8 in r²SCAN, and up to 1.1 and 1.7 too low (MgO), and seven faces' affinities 0.3 and 0.4 eV off on average, and up to 0.9 and 1.2; the surface energy is untested."}, "notes": ["The cut breaks 5.1 Ag–Se (2.67 Å), 2.5 Ag–S (2.52 Å) and 2.5 In–S (2.49 Å) bonds per nm², for the two new faces together.", "The slab's two sides differ, so its energy and stress are their means, and any pair of numbers is in the order of the terminations.", "The slab is bare and stoichiometric. A learned potential (PET-OMat) chose its cut and starting positions, from which r²SCAN+rVV10 relaxed it, with its middle held. A reconstruction may have been missed.", "The remaining notes are on the crystal's structure and ground state.", "r²SCAN+rVV10 puts Cu's and Ag's filled d levels too high, so such a compound's gap is typically 0.6 to 1.1 eV too narrow, and can close."], "caution": "Some of these results are doubtful; see the notes after them.", "values": {"mean_surface_energy_J_per_m2": 0.5, "ionisation_energy_eV": [5.77, 5.72], "electron_affinity_eV": [5.16, 5.11], "ionisation_energy_hse06_eV": [6.16, 6.09], "electron_affinity_hse06_eV": [4.93, 4.86], "mean_tensile_surface_stress_averaged_over_directions_N_per_m": 0.1, "outer_atoms_move_out_from_slab_middle_A": [{"Se": -0.09}, {"Ag": -1.01}]}, "structure": {"cell": {"a": 5.875, "b": 6.081, "c": 11.544}, "sites": [["Ag", "4c", 0, 0.25, 0.1054], ["In", "4c", 0, 0.25, 0.6253], ["Se", "4a", 0.757, 0, 0.25], ["S", "4b", 0.25, 0.9792, 0]], "relaxed_in": "r²SCAN+rVV10", "starting_structure": "a calculated one from the Materials Project", "slab": {"atoms": 32, "thickness_A": 20.9, "surface_cell": {"a": 6.08, "b": 7.15, "gamma": 115.1}}}, "ground_state": {"method": "r²SCAN+rVV10", "program": "dft", "energy_above_hull_meV_per_atom": 5, "magnetic_order": "none"}, "notes_on_the_results": {"notes": ["Relaxing moves Ag atoms by up to 1.1 Å, so the values are of a face that has rearranged, and may no longer end as it was cut."]}, "run_times": {"this_property": ["The learned potential PET-OMat, first guess at the structure, which DFT may not use (8 atoms): 13 s on 4 vCPUs (AMD EPYC).", "The learned potential PET-OMat, screening and relaxations of candidate slabs, 3 runs (at most 128 atoms): from 22 s (1 face) to 5.1 min (14 faces) on 16 vCPUs, summing to 6.2 min.", "r²SCAN+rVV10 single point, 12 runs (cell with vacuum): from 9 s (24 atoms, 9 k-points) to 43 s (40 atoms, 16 k-points) on 16 vCPUs, summing to 5.5 min.", "r²SCAN+rVV10 single point, 3 runs (8 atoms): from 24 s (128 k-points) to 34 s (140 k-points) on 4 vCPUs (AMD EPYC), summing to 86 s.", "r²SCAN+rVV10 relaxation in a fixed cell, 6 runs (16 k-points, cell with vacuum): from 23 s (24 atoms, 5 steps) to 58 s (32 atoms, 6 steps) on 16 vCPUs (AMD EPYC), summing to 4.4 min.", "r²SCAN+rVV10 single point with band energies, 3 runs (cell with vacuum): from 51 s (32 atoms, 20 k-points, bands at 20 k-points) to 74 s (40 atoms, 16 k-points, bands at 20 k-points) on 16 vCPUs (AMD EPYC), summing to 3.1 min.", "r²SCAN+rVV10 single point with band energies, 2 runs (8 atoms, bands at 1 k-point): 11 s (75 k-points) and 17 s (5×5×5 k-mesh) on 4 vCPUs (AMD EPYC).", "HSE06 single point with band energies (8 atoms, 75 k-points, bands at 1 k-point): 27 s on 16 vCPUs (AMD EPYC).", "HSE06 single point, 3 runs (24 atoms, 9 k-points, cell with vacuum): 48 to 91 s each on 16 vCPUs (AMD EPYC), summing to 3.3 min.", "Together these used 6.3 vCPU-hours.", "These runs were for 3 cuts of its faces together."]}}